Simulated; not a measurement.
{"fragment": "CH2NH2", "formula": "CH4N", "face": "CoAl(110)", "about": "Part of a network of reactions for the thermal atomic layer deposition of CoAl on itself. The slab was cut from the crystal at rev-vdW-DF2's lattice (a = 2.839 Å), and is 6.2 Å thick, with its lowest 50% of atoms held and Al and Co outermost. It's the face that NiAl and RhAl have lowest in rev-vdW-DF2, and its surface energy is 5% above that of CoAl's own lowest, (210), at the middle of the film's range of chemical potentials. In rev-vdW-DF2's tests of this slab with Cl, CO and an adatom, a finer k-mesh than the energies' moved an energy of adsorption by up to 0.02 eV (0.8%), a wider cell (where the site was the same) by 0.006 eV (0.3%), and more held layers by 0.04 eV (1.9%), where the percentages are of those energies' mean size. The clean slab has no moment in rev-vdW-DF2, but r²SCAN+rVV10 has a magnetic state that is 41 meV an atom lower, which isn't used.", "method": "Plane-wave PAW DFT. rev-vdW-DF2 made the structures and vibrations, from starts that learned potentials proposed, and r²SCAN+rVV10, optB88-vdW and RPBE are single points on those structures. optB88-vdW is close kin to rev-vdW-DF2, so their agreement shows little, and RPBE has no dispersion, so it binds large fragments too weakly. A star marks what is adsorbed. Each fragment is alone in its cell on a clean face, where a film that grows is crowded and rough. Energies are electronic, with no zero-point energy unless they say so. The slab is Al32Co32, with its lowest 32 atoms held, in a cell of 0.91 nm² by 22.5 Å, with a dipole correction. Its k-mesh is 2×2 shifted for structures and 3×3 shifted for energies, which are extrapolated from a Gaussian smearing of 0.2 eV. Each energy had a search for lower electronic states. rev-vdW-DF2's also tested for a magnet, and the other methods have spin only where it found one. Free molecules and solids were relaxed in rev-vdW-DF2 too, in cells and meshes of their own, and each method has one cutoff for them and the slab. Atoms count as bonded within 1.22 times the sum of their covalent radii plus 0.1 Å, and hollows of different stacking aren't told apart. Wavenumbers are with the slab held still, so by the reduced mass the stretch of a bond to one of its atoms is too low, by up to about half where that atom is much the lighter.", "search": "The learned potential PET-MAD relaxed 40 starts, which were made by docking it at random sites. It then tried 16 changes to the lowest. Another learned potential relaxed 96 more starts. DFT relaxed 5 of the proposed structures.", "known_errors": ["Against 9 binding energies of H, O and small molecules on Ru, Rh and Ir, derived from measurements, the mean absolute error was 0.33 eV (29% of the mean size) in rev-vdW-DF2, 0.49 (43%) in r²SCAN+rVV10, 0.33 (29%) in optB88-vdW and 0.29 (25%) in RPBE. In rev-vdW-DF2, all of them were too strong. RPBE's error is mostly that of NH₃ and two alkanes, which it binds too weakly or not at all. In rev-vdW-DF2, 7 differences between them of over 0.2 eV (0.61 on average) were 25% off, and 100% had the right sign. So rev-vdW-DF2 missed our pass mark (0.2 eV and 25%, with differences under 50% off and 85% right in sign). Trends between faces are barely tested. No measured case had a halogen, a precursor or a large ligand, or was on Mo or a compound.", "A random 75 early fragments were searched again, about three times as hard and from another seed. In rev-vdW-DF2 that found a state over 0.1 eV lower (3% of a mean formation energy) in 6 of them, by at most 0.8 eV. The larger ones among them had had about 50 to 65 starts on PET-MAD, where later ones have 112."], "formation_energy_eV": {"reaction": "CH4(g) + NH3(g) → CH2NH2* + 1.5 H2(g)", "rev-vdW-DF2": 0.46, "r²SCAN+rVV10": 0.44, "optB88-vdW": 0.54, "RPBE": 1.37, "range": "0.93 eV, 132% of their mean size (0.10 eV without RPBE)", "signs": "agree"}, "in_rev-vdW-DF2": {"bonded": "C to 1 Al and 2 Co; H to 1 Co; N to 1 Al", "bonds_to_the_slab_Å": {"C1–Co(s)": [2.03, 2.16], "C1–Al(s)": [2.45], "H2–Co(s)": [1.72], "N4–Al(s)": [2.02]}, "own_bonds_Å": {"C1–H2": 1.18, "C1–H3": 1.1, "C1–N4": 1.51, "N4–H5": 1.03, "N4–H6": 1.03}, "bader_charge_e": -0.53, "bader_charges_e": {"C1": -0.11, "H2": -0.03, "H3": 0.04, "N4": -1.17, "H5": 0.37, "H6": 0.36}, "work_function_eV": {"clean": 5.0, "with_it": 4.05}, "d_band_centre_of_the_bonded_atoms_when_clean_eV": -0.72, "largest_move_of_a_slab_atom_Å": 0.19, "poses_and_their_eV_above_it_on_the_structures_mesh": [["C to 1 Co; N to 1 Co", 0.0], ["C to 1 Al and 2 Co; H to 1 Co; N to 1 Al", 0.0], ["C to 1 Co; N to 1 Al", 0.13]], "structure_Å": "C1 0.00 0.00 1.53; H2 -0.90 -0.76 1.60; H3 -0.32 0.73 2.30; N4 1.17 -0.81 2.03; H5 1.88 -0.22 2.47; H6 0.91 -1.57 2.67; Al(s) 1.57 -1.19 0.08; Co(s) -1.00 -0.99 -0.10; Co(s) 0.49 1.11 -0.09"}, "run_times": ["a search for a fragment's poses with the learned potential PET-MAD (70 atoms): 149 s on 16 vCPUs (AMD EPYC).", "relaxations with a learned potential, and not DFT (70 atoms): 15 s on one shared H100.", "rev-vdW-DF2 relaxation of a slab, 6 runs (64 to 70 atoms): 17 to 202 s each on 16 vCPUs (AMD EPYC).", "rev-vdW-DF2 single point on a slab, with a search for lower electronic states, 4 runs (64 to 70 atoms): 11 to 415 s each on 16 vCPUs (AMD EPYC).", "r²SCAN+rVV10 single point on a slab, with a search for lower electronic states, 2 runs (64 to 70 atoms): 62 to 139 s each on 16 vCPUs (AMD EPYC).", "optB88-vdW single point on a slab, with a search for lower electronic states, 2 runs (64 to 70 atoms): 23 to 36 s each on 16 vCPUs (AMD EPYC).", "RPBE single point on a slab, with a search for lower electronic states, 2 runs (64 to 70 atoms): 15 to 38 s each on 16 vCPUs (AMD EPYC).", "rev-vdW-DF2 force constants of an adsorbate by finite differences in the DFT code (70 atoms): 382 s on 16 vCPUs (AMD EPYC)."]}